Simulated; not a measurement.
{"formula": "CaFe4(PO4)4", "space_group": "P1", "property": "magnetic ground state among collinear orders", "method": {"name": "r²SCAN+U (U = 2.5 eV on Fe)", "program": "dft", "known_error": "On oxides and halides with a U in our tests, it told rightly whether a magnet has a net moment or is an antiferromagnet in 158 of 184, missed measured ordered moments by 0.3 μB on average, and gave an order to 10 of 11 that really have none. Its competing phases and elements may have used any of our builds. Put on one zero, their energies agreed within 0.13 meV per atom in nine of ten, but about one magnetic run in fifty ended in another state."}, "notes": ["The moments are spins alone, and a site's is that within a sphere whose radius is about 0.4 of its atom's shortest bond.", "A label such as Fe1 counts that element's sites, in the structure's order.", "In our tests on oxides, the gap in r²SCAN with a U missed measured ones by 0.5 eV on average, and was about as often too wide as too narrow."], "caution": "Some of these results are doubtful; see the notes after them.", "values": {"magnetic_order": "ferrimagnetic", "kind_of_order_is_decided_in_this_method": true, "net_moment_μB_per_formula_unit": 0.0, "site_moments_μB": {"Fe1": 3.32, "Fe2": -3.85, "Fe3": -3.34, "Fe4": 3.84, "O2": -0.11, "O3": 0.03, "O5": -0.11, "O6": -0.11, "O7": -0.03, "O8": 0.11, "O9": -0.1, "O10": 0.03, "O11": 0.12, "O13": 0.11, "O16": 0.11}, "list_of_orders": [{"order": "spins opposed in none of the Fe1–Fe3 pairs at 3.86 Å, none at 4.18 Å and all of the Fe2–Fe4 pairs at 4.53 Å", "energy_meV_per_magnetic_atom": -11.2}, {"order": "the ground state's order (spins opposed in all of the Fe1–Fe3 pairs at 3.86 Å, all at 4.18 Å and all of the Fe2–Fe4 pairs at 4.53 Å)", "energy_meV_per_magnetic_atom": -10.9}, {"order": "spins opposed in none of the Fe1–Fe3 pairs at 3.86 Å, all at 4.18 Å and none of the Fe2–Fe4 pairs at 4.53 Å", "energy_meV_per_magnetic_atom": -10.7}, {"order": "parallel spins", "energy_meV_per_magnetic_atom": 0}]}, "structure": {"cell": {"a": 5.371, "b": 8.454, "c": 8.719, "alpha": 93.58, "beta": 93.69, "gamma": 102.96}, "sites": [["Ca", "1a", -0.0028, -0.0014, -0.0012], ["Fe", "1a", 0.2941, 0.6834, 0.0133], ["Fe", "1a", 0.3868, 0.2424, 0.497], ["Fe", "1a", 0.7109, 0.3216, 0.0139], ["Fe", "1a", 0.7504, 0.7916, 0.5145], ["P", "1a", 0.1968, 0.3246, 0.1717], ["P", "1a", 0.2509, 0.8535, 0.3388], ["P", "1a", 0.7429, 0.6702, 0.8386], ["P", "1a", 0.8866, 0.18, 0.6745], ["O", "1a", 0.031, 0.7497, 0.8577], ["O", "1a", 0.1701, 0.2553, 0.6548], ["O", "1a", 0.1763, 0.8473, 0.1658], ["O", "1a", 0.1625, 0.4778, 0.0969], ["O", "1a", 0.3031, 0.0296, 0.4086], ["O", "1a", 0.3275, 0.3697, 0.336], ["O", "1a", 0.3538, 0.2271, 0.0761], ["O", "1a", 0.4916, 0.7844, 0.3579], ["O", "1a", 0.7208, 0.2765, 0.5876], ["O", "1a", 0.6133, 0.7931, 0.9272], ["O", "1a", 0.6461, 0.6501, 0.6661], ["O", "1a", 0.666, 0.508, 0.9074], ["O", "1a", 0.8235, 1.0008, 0.6101], ["O", "1a", 0.8449, 0.1817, 0.846], ["O", "1a", 0.9245, 0.213, 0.1683], ["O", "1a", 1.0344, 0.7493, 0.4205]], "relaxed_in": "r²SCAN+U (U = 2.5 eV on Fe)", "starting_structure": "a calculated one from the Materials Project"}, "ground_state": {"method": "r²SCAN+U", "program": "dft", "energy_above_hull_meV_per_atom": 74}, "notes_on_the_results": {"notes": ["By their coarse meshes of k-points, the list's energies can be several meV off.", "The crystal's relaxation moved far from the starting structure.", "Its opposed Fe moments are equal, as in an antiferromagnet, and it counts as ferrimagnetic only because no symmetry relates their sites. Spins are opposed in all of the Fe1–Fe3 pairs at 3.86 Å and in all at 4.18 Å.", "No state is clearly lower than this one, of those found from 36 collinear starts. The list's distances and energies, per Fe, are from rougher runs with fewer k-points, on the structure relaxed from parallel spins. With the full k-points, and relaxed only where that promised a gain, this state lies 10.9 meV per Fe below parallel spins. Relaxing this order promised next to no gain, so its structure is the one to which the parallel start relaxed. The list leaves out further states, from −10.5 up.", "The electrons with a U may settle in several states, and this is the lowest that a search found in this cell."]}}